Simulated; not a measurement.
{"formula": "PrMgGa", "space_group": "P-62m", "property": "relaxed structure and formation energy", "method": {"name": "r²SCAN", "program": "our DFT code", "known_error": "On compounds of trivalent lanthanides with 4f in the core in our tests, it missed measured volumes by 1.5% and five formation enthalpies by 0.1 eV per atom on average. Its competing phases and elements may have used one too. Put on one zero, their energies agreed within 0.13 meV per atom in nine of ten, but about one magnetic run in fifty ended in another state."}, "notes": ["A learned potential took the relaxation's first steps, and DFT finished it. No distortion of lower symmetry was looked for, except any that an order of spins or orbitals brings, so the crystal may be unstable against one.", "The hull is built from a list of measured and predicted phases of these elements, in the same method. Most of those were relaxed by a learned potential and then loosely by DFT, which in a few left the potential's cell as it was.", "The states at the Fermi level are averaged over about 0.1 eV.", "A label such as Ga1 counts that element's sites, in the structure's order.", "The formation energy is relative to double hcp Pr, hcp Mg and α-Ga.", "Pr is calculated as trivalent, with its 4f electrons held in the core, so their moment and levels are left out. Its PAW file is pslibrary's, regenerated with an added f projector that was set by agreement with VASP.", "Holding 4f in the core leaves false steps in formation energy from one lanthanide to the next. The energy above the hull mostly cancels these steps. A frozen 4f shell overstates the lanthanides' contraction. In our r²SCAN tests against measured cells, insulators' volumes were typically 2% too large with Pr or Nd and 1 to 2% too small with Dy to Tm, against 0.5% too large with Y, La or Lu."], "caution": "Some of these results are doubtful; see the notes after them.", "values": {"formation_energy_eV_per_atom": -0.552, "energy_above_hull_meV_per_atom": 0, "band_gap_eV": 0.0, "states_at_fermi_level_per_eV_per_atom": 0.12, "unenhanced_sommerfeld_coefficient_mJ_per_K2_per_mol_of_atoms": 0.29, "density_g_per_cm3": 5.27, "volume_Å3_per_atom": 24.7, "magnetic_order_without_4f_moments": "none", "dimensions_of_bonding": 3, "is_polar": false, "nearest_neighbours_Å": {"Mg–Ga": 2.91, "Pr–Ga": 3.17}, "neighbours": {"Pr": "5 Ga (1 at 3.17 and 4 at 3.20 Å), 6 Mg (2 at 3.40 and 4 at 3.58 Å) and 4 Pr at 3.89 Å", "Mg": "4 Ga at 2.91 Å, 2 Mg at 3.14 Å and 6 Pr (2 at 3.40 and 4 at 3.58 Å)", "Ga1": "6 Mg at 2.91 Å and 3 Pr at 3.17 Å", "Ga2": "3 Mg at 2.91 Å and 6 Pr at 3.20 Å"}, "lowest_mixture_of_other_formulas": [{"formula": "Pr3Mg4Ga4", "space_group": "Immm", "share_of_atoms": 0.524, "formation_energy_eV_per_atom": -0.523, "structure_is_from": "Alexandria"}, {"formula": "PrGa", "space_group": "Cmcm", "share_of_atoms": 0.286, "formation_energy_eV_per_atom": -0.685, "structure_is_from": "the Materials Project"}, {"formula": "PrMg3", "space_group": "Fm-3m", "share_of_atoms": 0.191, "formation_energy_eV_per_atom": -0.151, "structure_is_from": "the Materials Project"}], "energy_above_that_mixture_meV_per_atom": -54}, "measured": ["Measured at an unlisted temperature: a = 7.479 Å and c = 4.531 Å (Zeitschrift für Naturforschung B 58, 827, 2003; COD 7222784). The relaxed volume is 1.3% larger. In the measured cell, the relaxed fractional coordinates put every atom within 0.02 Å of its measured place.", "Measured: volume 24.39 Å³/atom (diffraction)."], "structure": {"cell": {"a": 7.504, "c": 4.558}, "sites": [["Pr", "3f", 0.4224, 0, 0], ["Mg", "3g", 0.7583, 0, 0.5], ["Ga", "1a", 0, 0, 0], ["Ga", "2d", "1/3", "2/3", 0.5]], "relaxed_in": "r²SCAN", "before_relaxation": {"source": "a measured one from the Crystallography Open Database", "space_group": "P-62m", "cell": {"a": 7.479, "c": 4.531}, "sites": [["Pr", "3f", 0.4232, 0, 0], ["Mg", "3g", 0.7567, 0, 0.5], ["Ga", "1a", 0, 0, 0], ["Ga", "2d", "1/3", "2/3", 0.5]]}}, "notes_on_the_results": {"notes": ["Learned potentials relaxed some other structures of this formula and put them higher, and DFT didn't calculate them, so one may still be lower. The nearest is in space group P6_3/mmc, and is estimated to lie about 45 meV per atom higher.", "The relaxed crystal is itself among the listed phases, one from the Materials Project, and the Materials Project or the COD lists a sample in its space group.", "No lower state came from starting with parallel spins.", "It has no gap, as the valence and conduction bands overlap, by at least 0.29 eV."]}, "run_times": {"relaxation_and_ground_state": ["Our DFT code, r²SCAN single point, 5 runs (9 atoms): from 11 s (200 k-points, light settings) to 25 s (539 k-points) on 4 vCPUs (AMD EPYC), summing to 96 s.", "Our DFT code, r²SCAN relaxation (9 atoms, 200 k-points, 5 steps): 28 s on 4 vCPUs (AMD EPYC).", "Our DFT code, r²SCAN single point with band energies, 2 runs (9 atoms, 243 k-points): 14 s (bands at 116 k-points) and 19 s (bands at 297 k-points) on 16 vCPUs (AMD EPYC).", "Our DFT code, r²SCAN single point with band energies, 2 runs (9 atoms, 243 k-points): 16 s (bands at 8 k-points) and 21 s (bands at 18 k-points) on 4 vCPUs (AMD EPYC).", "Together these used 20 vCPU-minutes."]}}